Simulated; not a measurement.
{"step": "SiHCl2* → SiCl2* + H*", "face": "IrSi(011)", "about": "Part of a network of reactions for the thermal atomic layer deposition of IrSi on itself. The slab was cut from the crystal at rev-vdW-DF2's lattice (a = 5.556, b = 3.295, c = 6.265 Å), and is 7.4 Å thick, with its lowest 50% of atoms held and Si outermost. In rev-vdW-DF2 it had the lowest surface energy, by only 1 to 3%, of 38 endings of 9 low-index faces that aren't polar, each in its smallest cell, at chemical potentials midway between those of the film's equilibria with its two neighbouring solids. In rev-vdW-DF2's tests of this slab with Cl, CO and an adatom, a finer k-mesh than the energies' moved an energy of adsorption by up to 0.03 eV (1.6%), and more held layers by 0.07 eV (4.1%), where the percentages are of those energies' mean size.", "method": "Plane-wave PAW DFT in our DFT code. rev-vdW-DF2 made the structures and vibrations, from starts that learned potentials proposed, and r²SCAN+rVV10, optB88-vdW and RPBE are single points on those structures. optB88-vdW is close kin to rev-vdW-DF2, so their agreement shows little, and RPBE has no dispersion, so it binds large fragments too weakly. A star marks what is adsorbed. Each fragment is alone in its cell on a clean face, where a film that grows is crowded and rough. Energies are electronic, with no zero-point energy unless they say so. The slab is Ir48Si48, with its lowest 48 atoms held, in a cell of 1.57 nm² by 22.5 Å, with a dipole correction. Its k-mesh is 2×2 shifted for structures and 2×2 shifted for energies, which are extrapolated from a Gaussian smearing of 0.2 eV. Each energy had a search for lower electronic states. rev-vdW-DF2's also tested for a magnet, and the other methods have spin only where it found one. Wavenumbers are with the slab held still, so by the reduced mass the stretch of a bond to one of its atoms is too low, by up to about half where that atom is much the lighter. Reactants and products are each at their lowest found, and apart, from runs that aren't among those timed here. Atoms count as bonded within 1.22 times the sum of their covalent radii plus 0.1 Å, and hollows of different stacking aren't told apart.", "search": "The learned potential PET-MAD began 18 scans and 40 guesses with the bonds half made, and refined the lowest, which it also tried at 24 other places. Another learned potential climbed from 32 copies of the lowest tops. DFT tried 3 of the lowest paths, and a lower one may exist. Moves between sites and conformers are taken to be faster than the step. One calculator jumped between all these structures, which is the likely cause of any warning on its trajectory's energy.", "known_errors": ["Against 15 barriers of small molecules on Ru, Rh, Ir and NiAl, derived from measurements (three are those of functionals that match molecular beams, one of them RPBE), the mean absolute error was 0.41 eV (46% of the mean size) in rev-vdW-DF2, 0.50 (55%) in r²SCAN+rVV10, 0.35 (39%) in optB88-vdW and 0.16 (18%) in RPBE. On average rev-vdW-DF2 put the 7 from the gas 0.56 eV (77%) too low, the 5 splittings on the surface 0.29 eV (31%) too low and the 3 recombinations 0.28 eV (22%) too high. In rev-vdW-DF2, 29 differences between them of over 0.2 eV (0.87 on average) were 58% off, and 86% had the right sign. So rev-vdW-DF2 missed our pass mark (0.2 eV and 25%, with differences under 50% off and 85% right in sign). RPBE met it. Trends between faces are barely tested. No measured case had a halogen, a precursor or a large ligand, or was on Mo or a silicide.", "A random 162 steps were searched again on PET-MAD alone, about three times as hard and from another seed. In rev-vdW-DF2 its top was over 0.1 eV lower (about 14% of a typical barrier) in 24, and that much higher in 11. Only 10 of the lower ones were converged saddles that lead to the products, and those were at most 0.5 eV lower.", "As a test of the program alone, VASP made r²SCAN+rVV10 single points on the same structures for 1099 steps of smaller fragments without spin. Its barriers differed from our DFT code's by a mean 0.004 eV (0.6% of their mean size), and by at most 0.03."], "outcome": "The top is a saddle that was converged on DFT's forces, with a negative curvature along its mode. DFT relaxations from its two sides gave the structures before and after it. Those could stop at 0.05 eV/Å, so either may be a shelf and no true minimum.", "top_above_the_reactants_eV": {"rev-vdW-DF2": 0.45, "r²SCAN+rVV10": 0.48, "optB88-vdW": 0.39, "RPBE": 0.43, "range": "0.09 eV, 21% of their mean size (0.09 eV without RPBE)"}, "reaction_energy_eV": {"rev-vdW-DF2": -0.29, "r²SCAN+rVV10": -0.38, "optB88-vdW": -0.28, "RPBE": -0.27, "range": "0.11 eV, 36% of their mean size (0.10 eV without RPBE)", "signs": "agree"}, "rates": {"about": "By transition-state theory, at kT/h over the highest in free energy of the top and the two sides, with no tunnelling, diffusion or count of equivalent paths. Where two fragments meet, a constant is per site, and is to be multiplied by both coverages. The adsorbate's atoms vibrate harmonically on a rigid slab, with imaginary modes and those under 50 cm⁻¹ raised to that, which understates the entropy of what is loosely bound.", "°C": [200, 300, 400], "forward": {"rev-vdW-DF2_zero_point_change_to_the_top_eV": -0.03, "rev-vdW-DF2_prefactor_over_the_top_at_300_°C_per_s": "1.0e+13", "log10_rate_constant_per_s": {"rev-vdW-DF2": [8.6, 9.4, 10.0], "r²SCAN+rVV10": [8.2, 9.1, 9.7], "optB88-vdW": [9.1, 9.9, 10.4], "RPBE": [8.7, 9.5, 10.1], "range": [0.9, 0.8, 0.7], "range_without_RPBE": [0.9, 0.8, 0.7]}}, "backward": {"rev-vdW-DF2_zero_point_change_to_the_top_eV": -0.04, "rev-vdW-DF2_prefactor_over_the_top_at_300_°C_per_s": "5.9e+12", "log10_rate_constant_per_s": {"rev-vdW-DF2": [5.3, 6.7, 7.6], "r²SCAN+rVV10": [4.0, 5.6, 6.7], "optB88-vdW": [6.0, 7.2, 8.1], "RPBE": [5.7, 6.9, 7.8], "range": [2.0, 1.6, 1.4], "range_without_RPBE": [2.0, 1.6, 1.4]}}}, "in_rev-vdW-DF2": {"apart": {"SiHCl2*": "Si to 2 Ir; H to 1 Ir; Cl to 1 Si", "SiCl2*": "Si to 2 Ir", "H*": "H to 1 Ir"}, "along_the_path": {"before": {"eV_against_the_top_on_the_structures_mesh": -0.45, "parting_Si2–H3_Å": 1.73, "bonded": "Si to 2 Ir; H to 1 Ir; Cl to 1 Si"}, "top": {"eV_against_the_top_on_the_structures_mesh": 0.0, "parting_Si2–H3_Å": 3.04, "bonded": "Si to 2 Ir; H to 1 Si"}, "after": {"eV_against_the_top_on_the_structures_mesh": -0.77, "parting_Si2–H3_Å": 4.02, "bonded": "Si to 2 Ir; H to 1 Si"}}, "at_the_top": {"bonds_to_the_slab_Å": {"Si2–Ir(s)": [2.3, 2.37], "H3–Si(s)": [1.57]}, "own_bonds_Å": {"Cl1–Si2": 2.08, "Si2–Cl4": 2.09}, "bader_charge_e": 0.11, "bader_charges_e": {"Cl1": -0.73, "Si2": 2.07, "H3": -0.5, "Cl4": -0.73}, "work_function_eV": {"clean": 4.95, "with_it": 5.06}, "d_band_centre_of_the_bonded_atoms_when_clean_eV": -2.11, "largest_move_of_a_slab_atom_Å": 0.33, "wavenumbers_cm-1": "714i 35 61 76 137 139 261 293 500 539 582 1710", "structure_Å": "Cl1 0.00 0.00 2.65; Si2 -0.75 -1.47 1.40; H3 -3.79 -1.32 1.38; Cl4 -1.29 -2.99 2.73; Ir(s) 0.24 -2.00 -0.61; Ir(s) -2.34 -0.92 -0.27; Si(s) -4.73 -1.25 0.12"}}, "run_times": ["a search for a fragment's poses with the learned potential PET-MAD (100 atoms): 554 s on 16 vCPUs (AMD EPYC).", "a search for a step's saddles with the learned potential PET-MAD (100 atoms): 820 s on 16 vCPUs (AMD EPYC).", "rev-vdW-DF2 search for a saddle and its ends in our DFT code, with the learned potential PET-MAD choosing the steps, 2 runs (100 atoms): 1,807 to 2,411 s each on 16 vCPUs (AMD EPYC).", "rev-vdW-DF2 relaxation of a slab in our DFT code (96 atoms): 55 s on 16 vCPUs (AMD EPYC).", "rev-vdW-DF2 single point on a slab in our DFT code, with a search for lower electronic states, 3 runs (96 to 100 atoms): 24 to 241 s each on 16 vCPUs (AMD EPYC).", "r²SCAN+rVV10 single point on a slab in our DFT code, with a search for lower electronic states, 2 runs (96 to 100 atoms): 112 to 126 s each on 16 vCPUs (AMD EPYC).", "optB88-vdW single point on a slab in our DFT code, with a search for lower electronic states, 2 runs (96 to 100 atoms): 24 to 38 s each on 16 vCPUs (AMD EPYC).", "RPBE single point on a slab in our DFT code, with a search for lower electronic states, 2 runs (96 to 100 atoms): 22 to 76 s each on 16 vCPUs (AMD EPYC, Intel Xeon).", "searches for saddles and their ends with a learned potential, and not DFT (100 atoms): 20 s on one shared H100.", "rev-vdW-DF2 force constants of an adsorbate by finite differences in our DFT code (100 atoms): 491 s on 16 vCPUs (AMD EPYC)."]}